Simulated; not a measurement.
{"series": "Core levels after adsorption of Ta(NMe2)5 on monoclinic HfO₂(-111)", "what_changes": "how the surface is ended", "about": "These values are gathered from the members' own records, and the series may have further members that aren't given here. A pair of members is compared in the methods that have both. The methods disagree on it if two put it in opposite orders, each by more than any stated margin, and it's otherwise too close to tell if one is within that margin. Signs are counted likewise. A percentage is null where the mean size is within the margin. Agreement between methods doesn't show that they're right.", "quantities": [{"quantity": "Ta 4f7/2 binding energy from the clean face's vacuum level, in eV", "methods_and_checks": ["Plane-wave PAW DFT in VASP 6.6.1, as the difference of total energies with and without a core hole, corrected on a surface for the hole's periodic images. Each functional takes the same structure, which r²SCAN+rVV10 in our DFT code relaxed, mostly from a learned potential's proposal. Each element's binding energies are tied to one measured line, so the functionals' agreement on their size shows little, and it's their changes between members that test them. The runs have a frozen core, and on our test molecules r²SCAN's 2p shifts of Al, Si, P and S were on average 6 to 7% larger than all-electron PySCF's, by up to 0.6 eV, and some metals' were off by as large a share or more. A small shift whose initial- and final-state parts nearly cancel can be off by a larger one. A member with unlike atoms of an element gives the sort that its note names. Unless the quantity names an element, that atom can be of another element from one member to the next, as the one that binds comes first. Outside metals each face has its own zero, its vacuum level, so a change of binding energy between faces includes that of their potentials, and spectra wouldn't show it as it stands. Members can differ in their site and coverage, and their own records have the known errors."], "members": [{"member": "bare monoclinic HfO₂(-111)", "note": "4f7/2 of Ta in Ta(NMe2)5, bonded to 5 N, and to O of the surface; its own record has a doubt; its sort is unchecked against measurements", "r²SCAN": 30.39, "HSE06": 30.38, "PBEsol": 29.86}, {"member": "fluorinated monoclinic HfO₂(-111), with 18.3 F per nm²", "note": "4f7/2 of Ta in Ta(NMe2)5, bonded to 5 N; its sort is unchecked against measurements", "r²SCAN": 32.86, "HSE06": 32.9, "PBEsol": 32.31}, {"member": "hydroxylated monoclinic HfO₂(-111), with 2.3 terminal OH and 2.3 bridging OH per nm²", "note": "4f7/2 of Ta in Ta(NMe2)5, bonded to 5 N, and to O of the surface; its sort is unchecked against measurements", "r²SCAN": 29.17, "HSE06": 29.14, "PBEsol": 28.63}], "agreement": {"margin": 0.1, "all methods": {"on_each_member's_sign": {"agree": 3, "disagree": 0}, "on_each_pair's_order": {"agree": 3, "disagree": 0}}, "HSE06 against r²SCAN": {"on_each_member's_sign": {"agree": 3, "disagree": 0}, "on_each_pair's_order": {"agree": 3, "disagree": 0}, "mean_difference": 0.0, "mean_absolute_difference_as_percent_of_the_mean_size": 0.1, "mean_absolute_difference_in_changes_between_members_as_percent_of_their_mean_size": 1.9}, "PBEsol against r²SCAN": {"on_each_member's_sign": {"agree": 3, "disagree": 0}, "on_each_pair's_order": {"agree": 3, "disagree": 0}, "mean_difference": -0.54, "mean_absolute_difference_as_percent_of_the_mean_size": 1.8, "mean_absolute_difference_in_changes_between_members_as_percent_of_their_mean_size": 0.5}}}, {"quantity": "shift from free Ta(NMe2)5's Ta bonded to 5 N, in eV", "methods_and_checks": ["Plane-wave PAW DFT in VASP 6.6.1, as the difference of total energies with and without a core hole, corrected on a surface for the hole's periodic images. Each functional takes the same structure, which r²SCAN+rVV10 in our DFT code relaxed, mostly from a learned potential's proposal. Each element's binding energies are tied to one measured line, so the functionals' agreement on their size shows little, and it's their changes between members that test them. The runs have a frozen core, and on our test molecules r²SCAN's 2p shifts of Al, Si, P and S were on average 6 to 7% larger than all-electron PySCF's, by up to 0.6 eV, and some metals' were off by as large a share or more. A small shift whose initial- and final-state parts nearly cancel can be off by a larger one. A member with unlike atoms of an element gives the sort that its note names. Unless the quantity names an element, that atom can be of another element from one member to the next, as the one that binds comes first. Outside metals each face has its own zero, its vacuum level, so a change of binding energy between faces includes that of their potentials, and spectra wouldn't show it as it stands. Members can differ in their site and coverage, and their own records have the known errors."], "members": [{"member": "bare monoclinic HfO₂(-111)", "note": "4f7/2 of Ta in Ta(NMe2)5, bonded to 5 N, and to O of the surface; counted from free Ta(NMe2)5's Ta bonded to 5 N; its own record has a doubt; its sort is unchecked against measurements", "r²SCAN": 1.01, "HSE06": 1.04, "PBEsol": 0.96}, {"member": "fluorinated monoclinic HfO₂(-111), with 18.3 F per nm²", "note": "4f7/2 of Ta in Ta(NMe2)5, bonded to 5 N; counted from free Ta(NMe2)5's Ta bonded to 5 N; its sort is unchecked against measurements", "r²SCAN": 3.48, "HSE06": 3.56, "PBEsol": 3.42}, {"member": "hydroxylated monoclinic HfO₂(-111), with 2.3 terminal OH and 2.3 bridging OH per nm²", "note": "4f7/2 of Ta in Ta(NMe2)5, bonded to 5 N, and to O of the surface; counted from free Ta(NMe2)5's Ta bonded to 5 N; its sort is unchecked against measurements", "r²SCAN": -0.2, "HSE06": -0.2, "PBEsol": -0.27}], "agreement": {"margin": 0.1, "all methods": {"on_each_member's_sign": {"agree": 3, "disagree": 0}, "on_each_pair's_order": {"agree": 3, "disagree": 0}}, "HSE06 against r²SCAN": {"on_each_member's_sign": {"agree": 3, "disagree": 0}, "on_each_pair's_order": {"agree": 3, "disagree": 0}, "mean_difference": 0.0367, "mean_absolute_difference_as_percent_of_the_mean_size": 2.3, "mean_absolute_difference_in_changes_between_members_as_percent_of_their_mean_size": 2.2}, "PBEsol against r²SCAN": {"on_each_member's_sign": {"agree": 3, "disagree": 0}, "on_each_pair's_order": {"agree": 3, "disagree": 0}, "mean_absolute_difference_as_percent_of_the_mean_size": 3.8, "mean_absolute_difference_in_changes_between_members_as_percent_of_their_mean_size": 0.5}}}, {"quantity": "N 1s binding energy from the clean face's vacuum level, in eV", "methods_and_checks": ["Plane-wave PAW DFT in VASP 6.6.1, as the difference of total energies with and without a core hole, corrected on a surface for the hole's periodic images. Each functional takes the same structure, which r²SCAN+rVV10 in our DFT code relaxed, mostly from a learned potential's proposal. Each element's binding energies are tied to one measured line, so the functionals' agreement on their size shows little, and it's their changes between members that test them. The runs have a frozen core, and on our test molecules r²SCAN's 2p shifts of Al, Si, P and S were on average 6 to 7% larger than all-electron PySCF's, by up to 0.6 eV, and some metals' were off by as large a share or more. A small shift whose initial- and final-state parts nearly cancel can be off by a larger one. A member with unlike atoms of an element gives the sort that its note names. Unless the quantity names an element, that atom can be of another element from one member to the next, as the one that binds comes first. Outside metals each face has its own zero, its vacuum level, so a change of binding energy between faces includes that of their potentials, and spectra wouldn't show it as it stands. Members can differ in their site and coverage, and their own records have the known errors."], "members": [{"member": "bare monoclinic HfO₂(-111)", "note": "1s of N in Ta(NMe2)5, bonded to 2 C and Ta, and to Hf of the surface; its own record has a doubt; its sort is unchecked against measurements", "r²SCAN": 402.83, "HSE06": 402.91, "PBEsol": 402.98}, {"member": "fluorinated monoclinic HfO₂(-111), with 18.3 F per nm²", "note": "1s of N in Ta(NMe2)5, bonded to 2 C and Ta, and to Hf of the surface; the mean of 1 at 405.49 and 1 at 406.35 in r²SCAN; its sort is unchecked against measurements", "r²SCAN": 405.92, "HSE06": 406.1, "PBEsol": 405.98}, {"member": "hydroxylated monoclinic HfO₂(-111), with 2.3 terminal OH and 2.3 bridging OH per nm²", "note": "1s of N in Ta(NMe2)5, bonded to 2 C and Ta; its sort is unchecked against measurements", "r²SCAN": 402.15, "HSE06": 402.17, "PBEsol": 402.31}], "agreement": {"margin": 0.1, "all methods": {"on_each_member's_sign": {"agree": 3, "disagree": 0}, "on_each_pair's_order": {"agree": 3, "disagree": 0}}, "HSE06 against r²SCAN": {"on_each_member's_sign": {"agree": 3, "disagree": 0}, "on_each_pair's_order": {"agree": 3, "disagree": 0}, "mean_difference": 0.0933, "mean_absolute_difference_as_percent_of_the_mean_size": 0.0, "mean_absolute_difference_in_changes_between_members_as_percent_of_their_mean_size": 4.2}, "PBEsol against r²SCAN": {"on_each_member's_sign": {"agree": 3, "disagree": 0}, "on_each_pair's_order": {"agree": 3, "disagree": 0}, "mean_difference": 0.123, "mean_absolute_difference_as_percent_of_the_mean_size": 0.0, "mean_absolute_difference_in_changes_between_members_as_percent_of_their_mean_size": 2.7}}}, {"quantity": "shift from free Ta(NMe2)5's N bonded to 2 C and Ta, in eV", "methods_and_checks": ["Plane-wave PAW DFT in VASP 6.6.1, as the difference of total energies with and without a core hole, corrected on a surface for the hole's periodic images. Each functional takes the same structure, which r²SCAN+rVV10 in our DFT code relaxed, mostly from a learned potential's proposal. Each element's binding energies are tied to one measured line, so the functionals' agreement on their size shows little, and it's their changes between members that test them. The runs have a frozen core, and on our test molecules r²SCAN's 2p shifts of Al, Si, P and S were on average 6 to 7% larger than all-electron PySCF's, by up to 0.6 eV, and some metals' were off by as large a share or more. A small shift whose initial- and final-state parts nearly cancel can be off by a larger one. A member with unlike atoms of an element gives the sort that its note names. Unless the quantity names an element, that atom can be of another element from one member to the next, as the one that binds comes first. Outside metals each face has its own zero, its vacuum level, so a change of binding energy between faces includes that of their potentials, and spectra wouldn't show it as it stands. Members can differ in their site and coverage, and their own records have the known errors."], "members": [{"member": "bare monoclinic HfO₂(-111)", "note": "1s of N in Ta(NMe2)5, bonded to 2 C and Ta, and to Hf of the surface; counted from free Ta(NMe2)5's N bonded to 2 C and Ta (the mean of 5 such atoms, at 402.88 eV in r²SCAN, which lie from 402.74 to 403.32); its own record has a doubt; its sort is unchecked against measurements", "HSE06": -0.03, "PBEsol": -0.07}, {"member": "fluorinated monoclinic HfO₂(-111), with 18.3 F per nm²", "note": "1s of N in Ta(NMe2)5, bonded to 2 C and Ta, and to Hf of the surface; the mean of 1 at 2.61 and 1 at 3.46 in r²SCAN; counted from free Ta(NMe2)5's N bonded to 2 C and Ta (the mean of 5 such atoms, at 402.88 eV in r²SCAN, which lie from 402.74 to 403.32); its sort is unchecked against measurements", "r²SCAN": 3.04, "HSE06": 3.16, "PBEsol": 2.93}, {"member": "hydroxylated monoclinic HfO₂(-111), with 2.3 terminal OH and 2.3 bridging OH per nm²", "note": "1s of N in Ta(NMe2)5, bonded to 2 C and Ta; counted from free Ta(NMe2)5's N bonded to 2 C and Ta (the mean of 5 such atoms, at 402.88 eV in r²SCAN, which lie from 402.74 to 403.32); its sort is unchecked against measurements", "r²SCAN": -0.73, "HSE06": -0.77, "PBEsol": -0.74}]}, {"quantity": "C 1s binding energy from the clean face's vacuum level, in eV", "methods_and_checks": ["Plane-wave PAW DFT in VASP 6.6.1, as the difference of total energies with and without a core hole, corrected on a surface for the hole's periodic images. Each functional takes the same structure, which r²SCAN+rVV10 in our DFT code relaxed, mostly from a learned potential's proposal. Each element's binding energies are tied to one measured line, so the functionals' agreement on their size shows little, and it's their changes between members that test them. The runs have a frozen core, and on our test molecules r²SCAN's 2p shifts of Al, Si, P and S were on average 6 to 7% larger than all-electron PySCF's, by up to 0.6 eV, and some metals' were off by as large a share or more. A small shift whose initial- and final-state parts nearly cancel can be off by a larger one. A member with unlike atoms of an element gives the sort that its note names. Unless the quantity names an element, that atom can be of another element from one member to the next, as the one that binds comes first. Outside metals each face has its own zero, its vacuum level, so a change of binding energy between faces includes that of their potentials, and spectra wouldn't show it as it stands. Members can differ in their site and coverage, and their own records have the known errors."], "members": [{"member": "bare monoclinic HfO₂(-111)", "note": "1s of C in Ta(NMe2)5, bonded to 3 H and N; the mean of 9 at 290.80 and 1 at 290.89 in r²SCAN; its own record has a doubt; its sort is unchecked against measurements", "r²SCAN": 290.81, "HSE06": 290.83, "PBEsol": 290.78}, {"member": "fluorinated monoclinic HfO₂(-111), with 18.3 F per nm²", "note": "1s of C in Ta(NMe2)5, bonded to 3 H and N; the mean of 1 at 292.10 and 9 at 293.56 in r²SCAN; its sort is unchecked against measurements", "r²SCAN": 293.41, "HSE06": 293.5, "PBEsol": 293.31}, {"member": "hydroxylated monoclinic HfO₂(-111), with 2.3 terminal OH and 2.3 bridging OH per nm²", "note": "1s of C in Ta(NMe2)5, bonded to 3 H and N; its sort is unchecked against measurements", "r²SCAN": 290.27, "HSE06": 290.26, "PBEsol": 290.23}], "agreement": {"margin": 0.1, "all methods": {"on_each_member's_sign": {"agree": 3, "disagree": 0}, "on_each_pair's_order": {"agree": 3, "disagree": 0}}, "HSE06 against r²SCAN": {"on_each_member's_sign": {"agree": 3, "disagree": 0}, "on_each_pair's_order": {"agree": 3, "disagree": 0}, "mean_difference": 0.0333, "mean_absolute_difference_as_percent_of_the_mean_size": 0.0, "mean_absolute_difference_in_changes_between_members_as_percent_of_their_mean_size": 3.2}, "PBEsol against r²SCAN": {"on_each_member's_sign": {"agree": 3, "disagree": 0}, "on_each_pair's_order": {"agree": 3, "disagree": 0}, "mean_difference": -0.0567, "mean_absolute_difference_as_percent_of_the_mean_size": 0.0, "mean_absolute_difference_in_changes_between_members_as_percent_of_their_mean_size": 2.2}}}, {"quantity": "shift from free Ta(NMe2)5's C bonded to 3 H and N, in eV", "methods_and_checks": ["Plane-wave PAW DFT in VASP 6.6.1, as the difference of total energies with and without a core hole, corrected on a surface for the hole's periodic images. Each functional takes the same structure, which r²SCAN+rVV10 in our DFT code relaxed, mostly from a learned potential's proposal. Each element's binding energies are tied to one measured line, so the functionals' agreement on their size shows little, and it's their changes between members that test them. The runs have a frozen core, and on our test molecules r²SCAN's 2p shifts of Al, Si, P and S were on average 6 to 7% larger than all-electron PySCF's, by up to 0.6 eV, and some metals' were off by as large a share or more. A small shift whose initial- and final-state parts nearly cancel can be off by a larger one. A member with unlike atoms of an element gives the sort that its note names. Unless the quantity names an element, that atom can be of another element from one member to the next, as the one that binds comes first. Outside metals each face has its own zero, its vacuum level, so a change of binding energy between faces includes that of their potentials, and spectra wouldn't show it as it stands. Members can differ in their site and coverage, and their own records have the known errors."], "members": [{"member": "bare monoclinic HfO₂(-111)", "note": "1s of C in Ta(NMe2)5, bonded to 3 H and N; the mean of 9 at 0.13 and 1 at 0.22 in r²SCAN; counted from free Ta(NMe2)5's C bonded to 3 H and N; its own record has a doubt; its sort is unchecked against measurements", "PBEsol": 0.13}, {"member": "fluorinated monoclinic HfO₂(-111), with 18.3 F per nm²", "note": "1s of C in Ta(NMe2)5, bonded to 3 H and N; the mean of 1 at 1.43 and 9 at 2.89 in r²SCAN; counted from free Ta(NMe2)5's C bonded to 3 H and N; its sort is unchecked against measurements", "r²SCAN": 2.74, "HSE06": 2.82, "PBEsol": 2.67}, {"member": "hydroxylated monoclinic HfO₂(-111), with 2.3 terminal OH and 2.3 bridging OH per nm²", "note": "1s of C in Ta(NMe2)5, bonded to 3 H and N; counted from free Ta(NMe2)5's C bonded to 3 H and N; its sort is unchecked against measurements", "r²SCAN": -0.4, "HSE06": -0.42, "PBEsol": -0.42}]}, {"quantity": "shift from the substrate's own line, of a surface atom that the species has changed, in eV", "methods_and_checks": ["Plane-wave PAW DFT in VASP 6.6.1, as the difference of total energies with and without a core hole, corrected on a surface for the hole's periodic images. Each functional takes the same structure, which r²SCAN+rVV10 in our DFT code relaxed, mostly from a learned potential's proposal. Each element's binding energies are tied to one measured line, so the functionals' agreement on their size shows little, and it's their changes between members that test them. The runs have a frozen core, and on our test molecules r²SCAN's 2p shifts of Al, Si, P and S were on average 6 to 7% larger than all-electron PySCF's, by up to 0.6 eV, and some metals' were off by as large a share or more. A small shift whose initial- and final-state parts nearly cancel can be off by a larger one. A member with unlike atoms of an element gives the sort that its note names. Unless the quantity names an element, that atom can be of another element from one member to the next, as the one that binds comes first. Outside metals each face has its own zero, its vacuum level, so a change of binding energy between faces includes that of their potentials, and spectra wouldn't show it as it stands. Members can differ in their site and coverage, and their own records have the known errors."], "members": [{"member": "bare monoclinic HfO₂(-111)", "note": "4f7/2 of surface Hf bonded to 6 O, and to N of the species; its own record has a doubt; its sort is unchecked against measurements", "r²SCAN": -0.12, "HSE06": -0.1, "PBEsol": -0.12}, {"member": "fluorinated monoclinic HfO₂(-111), with 18.3 F per nm²", "note": "4f7/2 of surface Hf bonded to 4 F and O, and to 2 N of the species; its sort is unchecked against measurements", "r²SCAN": 0.75, "HSE06": 0.76, "PBEsol": 0.75}, {"member": "hydroxylated monoclinic HfO₂(-111), with 2.3 terminal OH and 2.3 bridging OH per nm²", "note": "1s of surface O bonded to H and Hf, and to Ta of the species; its sort is unchecked against measurements", "r²SCAN": 0.74, "HSE06": 0.71, "PBEsol": 0.57}], "agreement": {"margin": 0.1, "all methods": {"on_each_member's_sign": {"agree": 2, "disagree": 0, "too_close_to_tell": 1}, "on_each_pair's_order": {"agree": 2, "disagree": 0, "too_close_to_tell": 1}}, "HSE06 against r²SCAN": {"on_each_member's_sign": {"agree": 2, "disagree": 0, "too_close_to_tell": 1}, "on_each_pair's_order": {"agree": 2, "disagree": 0, "too_close_to_tell": 1}, "mean_difference": 0.0, "mean_absolute_difference_as_percent_of_the_mean_size": 3.7, "mean_absolute_difference_in_changes_between_members_as_percent_of_their_mean_size": 5.7}, "PBEsol against r²SCAN": {"on_each_member's_sign": {"agree": 3, "disagree": 0}, "on_each_pair's_order": {"agree": 2, "disagree": 0, "too_close_to_tell": 1}, "mean_difference": -0.0567, "mean_absolute_difference_as_percent_of_the_mean_size": 10.6, "mean_absolute_difference_in_changes_between_members_as_percent_of_their_mean_size": 19.5}}}]}